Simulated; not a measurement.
{"formula": "AgCr(PO4)2", "space_group": "P-1", "property": "magnetic moments under pressure", "method": {"name": "r²SCAN+U (U = 1 eV on Cr), from cells of slightly less and more volume with the shape and atoms relaxed, at 0 K", "program": "dft", "known_error": "In our tests of r²SCAN on three strongly magnetic metals, the net moment's fall with pressure was within 12% of the measured one in two of them, but three times too small in YFe₂, and in 29 crystals whose d ln m/d ln V was 1 or more, another meta-GGA found no magnetic order in half, and typically differed by a factor of two in the rest."}, "notes": ["The remaining notes are on the crystal's structure and ground state.", "r²SCAN+U can choose the wrong magnetic order, or give one to a crystal that really has none.", "With a U, an order of the d orbitals can distort a crystal far more than it really does."], "caution": "The crystal's structure or ground state is in some doubt; see the notes after the results.", "values": {"log_moment_slope_with_log_volume": 0.07, "hydrostatic_bulk_modulus_GPa": 56.3}, "structure": {"cell": {"a": 4.661, "b": 4.883, "c": 7.49, "alpha": 93.66, "beta": 98.76, "gamma": 118.18}, "sites": [["Ag", "1a", 0, 0, 0], ["Cr", "1b", 0, 0, 0.5], ["P", "2i", 0.217, 0.5823, 0.288], ["O", "2i", 0.0341, 0.7089, 0.6439], ["O", "2i", 0.0795, 0.8175, 0.2777], ["O", "2i", 0.27, 0.4856, 0.1049], ["O", "2i", 0.4516, 0.2506, 0.5703]], "relaxed_in": "r²SCAN+U (U = 1 eV on Cr)", "starting_structure": "a calculated one from the Alexandria database"}, "ground_state": {"method": "r²SCAN+U", "program": "dft", "energy_above_hull_meV_per_atom": 78, "magnetic_order": "ferrimagnetic"}, "notes_on_the_results": {"notes": ["With 2% less and more volume (steps of 0.02 in ln V), and the shape and atoms relaxed, in the same magnetic order, the pressure changes by +1.22 and −1.03 GPa, which is a bulk modulus of 56.3 GPa. Each 1% of volume changes a by 0.45%, b by 0.17% and c by 0.40%, and the angles too.", "The integral of the spin density's size, which is 0.29 μB per atom, changes by −0.08% when squeezed and by +0.21% when stretched, so d ln m/d ln V is 0.07. The net moment changes by +0.001 and −0.001 μB per formula unit.", "The remaining notes are on the crystal's structure and ground state.", "The crystal's relaxation moved far from the starting structure.", "The crystal's relaxation began in space group R-3 with 12 atoms in the primitive cell, and didn't keep that symmetry.", "The crystal comes out as a metal with its U, which suits insulators: a U favours moments, and an order of charges or orbitals that would open a gap can be missed."]}, "run_times": {"this_property": ["r²SCAN+U relaxation in a fixed cell, 11 runs (12 atoms, 660 k-points, spin-polarised): from 43 s (1 step) to 2.2 min (6 steps) on 16 vCPUs (AMD EPYC), summing to 17 min."]}}